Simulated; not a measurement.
{"formula": "LaCuSeS", "space_group": "P2_1/c", "property": "refractive index and optical absorption", "method": {"name": "r²SCAN by independent particles, moved to HSE06's gap, without excitons, local fields, phonons or spin–orbit coupling", "program": "dft", "known_error": "In our tests on 54 crystals with direct gaps over 1.2 eV, it missed the refractive index measured below the gap by 3% on average, while Abbe numbers were about a quarter too high, and absorption near the edge was often only half the measured."}, "notes": ["r²SCAN misplaces the f levels of La, so the transitions from or to them are unreliable.", "The onsets share the error of HSE06's gap. In our tests on 80 compounds of Cu or Ag, HSE06 missed the measured gap by 0.35 eV on average, and was usually too narrow.", "The remaining notes are on the crystal's structure and ground state.", "r²SCAN puts Cu's and Ag's filled d levels too high, so such a compound's gap is typically 0.6 to 1.1 eV too narrow, and can close."], "caution": "Some of these results are doubtful; see the notes after them.", "values": {"refractive_index_at_long_wavelengths": 2.9, "electronic_permittivity": 8.43, "refractive_index_at_589_nm": 3.28, "refractive_index_at_589_nm_by_polarisation": {"nearly perpendicular to the bc plane": 3.14, "at 10° from c": 3.34, "along b": 3.35}, "birefringence_at_long_wavelengths": 0.118, "birefringence_at_589_nm": 0.209, "abbe_number": null, "onset_of_direct_absorption_at_1_per_μm_eV": 1.7, "onset_above_band_gap_eV": 0.06, "onset_of_direct_absorption_at_10_per_μm_eV": 2.62, "direct_absorption_at_589_nm_per_μm": 3.2, "efficiency_of_an_ideal_solar_cell_0.5_μm_thick_by_direct_absorption_percent": 27.0}, "structure": {"cell": {"a": 6.519, "b": 7.499, "c": 7.166, "beta": 96.47}, "sites": [["La", "4e", 0.1724, 0.0437, 0.2898], ["Cu", "4e", 0.4302, 0.6626, 0.4551], ["Se", "4e", 0.396, 0.1101, 0.7237], ["S", "4e", 0.0935, 0.7267, 0.4999]], "relaxed_in": "r²SCAN", "starting_structure": "a guess, made by putting other elements into another crystal's structure, and relaxing or resizing it with learned potentials"}, "ground_state": {"method": "r²SCAN", "program": "dft", "energy_above_hull_meV_per_atom": 0, "magnetic_order": "none"}, "notes_on_the_results": {"notes": ["Every transition is moved up by 0.52 eV, which makes the least direct gap 1.64 eV, as in HSE06. That is also its band gap.", "The transition across r²SCAN's least direct gap, at Γ, is allowed: its Kane energy 2|p|²/m is 1.06 eV, as a mean over polarisations.", "Some polarisation reaches 1 per μm at 1.64 eV, and at 2.38 eV all of them do, a spread of 0.73 eV. The first polarisation lies at 33° from c and the last at 27° from a, 89° apart.", "Up to 9 eV, the mean ε₂, smoothed, has peaks of 9.6 at 3.5 eV and 8.9 at 6.2 eV.", "Light of 589 nm lies above the direct gap, so the index there is the real part of a complex one, which we haven't tested and which can change fast with the wavelength. The mean index rises by 0.2949 from 656 to 486 nm, for an Abbe number of 7.7, which doesn't count, since the crystal absorbs at or near those wavelengths.", "Sunlight (AM1.5G) offers 24.4 mA/cm² above the band gap of 1.64 eV, of which a film 500 nm thick on a mirror, with no reflection at its front, absorbs 21.9. With only the radiative loss of a perfect absorber with that gap, a film's efficiency would be 27.0%."]}, "run_times": {"this_property": ["HSE06 single point with band energies (16 atoms, 48 k-points, bands at 1 k-point): 58 s on 16 vCPUs (AMD EPYC).", "r²SCAN single point with independent-particle optics, 2 runs (16 atoms, 54 k-points): 30 s (1 k-point for the optics, 72 empty bands) and 16 min (114 empty bands) on 4 vCPUs (AMD EPYC).", "Together these used 82 vCPU-minutes."]}}